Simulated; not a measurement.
{"formula": "Ta2NbB2", "space_group": "P4/mbm", "property": "electric field gradients and quadrupole couplings", "method": {"name": "r²SCAN", "program": "dft", "known_error": "In our tests on 74 crystals, 83 quadrupole couplings of various elements lay typically 10% from the measured ones, and within 25% four times in five, though small ones can be far off."}, "notes": ["The gradients are for atoms at rest. Vzz is the tensor's principal value of largest size. A coupling is the size of eQVzz/h, for the isotope's tabulated quadrupole moment Q (Stone, IAEA, INDC(NDS)-0833, 2021).", "Spin–orbit coupling is left out, which can move the gradients at and beside Ta. In our tests it moved some heavy elements' by next to nothing, and Bi's in Bi₂Se₃ by over half."], "caution": "Some of these results are doubtful; see the notes after them.", "structure": {"cell": {"a": 6.195, "c": 3.279}, "sites": [["Ta", "4g", 0.178, 0.678, 0], ["Nb", "2b", 0, 0, 0.5], ["B", "4h", 0.3932, 0.8932, 0.5]], "relaxed_in": "r²SCAN", "starting_structure": "a calculated one from the Open Quantum Materials Database"}, "values": {"sites": {"Ta": {"Vzz_1e21_V_per_m2": -2.47, "asymmetry": 0.82, "isotope": "181Ta", "quadrupole_coupling_size_MHz": 189, "highest_NQR_line_MHz": 37.7}, "Nb": {"Vzz_1e21_V_per_m2": 1.67, "asymmetry": 0.0, "isotope": "93Nb", "quadrupole_coupling_size_MHz": 12.9, "highest_NQR_line_MHz": 2.16}, "B": {"Vzz_1e21_V_per_m2": -0.24, "asymmetry": 0.2, "Vzz_axis": "at right angles to c", "isotope": "11B", "quadrupole_coupling_size_MHz": 0.233, "highest_NQR_line_MHz": 0.117}}}, "ground_state": {"method": "r²SCAN", "program": "dft", "energy_above_hull_meV_per_atom": 4, "magnetic_order": "none"}, "notes_on_the_results": {"notes": ["By Löwdin's projections, B's p orbital along the axis of Vzz holds 0.95 electrons, and the two across it 0.89 each on average. These counts move charge from anions to cations, so they compare only between sites with like neighbours, and to about 0.03 electron. In our tests an imbalance of under 0.2 electron followed the gradient poorly.", "At Ta and Nb, a coarser mesh of k-points may change the gradient by up to a quarter, or by 0.04 × 10²¹ V/m² where it is small.", "Where the asymmetry is near 1, Vzz's sign and axis say little."]}, "run_times": {"this_property": ["r²SCAN single point with electric field gradients (10 atoms, 3,146 k-points): 10 s on 16 vCPUs (AMD EPYC).", "r²SCAN single point with electric field gradients (10 atoms, 1,536 k-points): 16 s on 4 vCPUs (AMD EPYC).", "r²SCAN single point (10 atoms, 704 k-points): 14 s on 4 vCPUs (AMD EPYC).", "Together these used 4.7 vCPU-minutes."]}}